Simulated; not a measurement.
{"capacitor": "A film of wurtzite ZnO (0001), 8 cation planes thick, at the polar bulk's lattice, between Ni(111) electrodes", "model": "It's a periodic stack at 0 K, which starts as one domain with abrupt, coherent interfaces, though the search may move their outermost anions. One slab of the electrode joins the film's top to the next image's bottom, which shorts the capacitor. The cell's area is 36.1 Å², each plane has 4 of the film's cations, and the electrodes are strained onto it. Unless a change is named, the film starts stoichiometric, in whole bilayers. Polarisation is counted from the flat, layered form's, so it points to the metal-polar face.", "method": "Plane-wave PAW DFT in VASP 6.6.1 at 520 eV, with 4 irreducible k-points, Gaussian smearing of 0.15 eV and collinear spin. For each face the learned potential PET-MAD proposed structures, from a basin-hopping search of the registry and the outermost atoms' places, at one orientation of the electrode. The whole stack's atoms and its third cell vector were then relaxed in r²SCAN+rVV10, with PET-MAD proposing the steps. Every other method is a single point on that structure. A barrier is the distance from the Fermi level to the film's band edge, extrapolated to its outermost cations along the straight line of the electrostatic potential at its middle's atoms, whose slope is the field. In a polar (001) fluorite that line is fitted with a tail from each face, which falls to 31% a plane, so its field is the one that the middle would have without the faces' distortions. r²SCAN+rVV10's edges are those of a crystal that repeats the film's middle, on a Γ-centred mesh and without spin–orbit coupling. Each other method's edges are those, moved by its difference from r²SCAN+rVV10 in the bulk. r²SCAN+rVV10, PBEsol, LDA and RPBE, whose gaps are too small, are each self-consistent in the whole stack. The values with HSE06's edges keep r²SCAN+rVV10's potential and Fermi level in the stack. The polarisation is the Berry phase of the crystal that repeats the middle, and the displacement field adds the electrons' response to the film's field, by PBEsol's optical permittivity. A layer's offset is null where it lacks a fifth or more of the bulk's anions. A contact is a pair within 1.2 times the sum of its covalent radii, and isn't a bond where anions lie between two metals.", "known_errors": "These ideal interfaces miss our marks against measured ones, which are rough, oxidised and full of defects. Our 52 barriers with HSE06's edges are a mean of 0.6 eV (28%) off, counting three that we couldn't calculate as wholly wrong, and their changes between electrodes 0.47 eV (94%), with 71% of signs right. In GaN the Fermi level always came out too near the valence band, by up to 1.2 eV. In our own tests, HSE06 in the whole stack differed from its edges alone by a mean of 0.15 eV, and by up to 0.7 (25%). An electrode twice as thick moved two stacks' barriers by up to 0.07 eV (3%), and Quantum ESPRESSO matched VASP's PBEsol barriers to a mean of 0.01 eV (under 1%). The barriers' changes on switching also miss our mark. Eight are a mean of 0.7 eV (130%) from measured ones, which is worse than guessing no change. SrRuO₃'s screening length on BaTiO₃ is 2.1 and 3.4 times two measured ones. An electrode twice as thick moved two stacks' changes by 0.05 eV (14 and 10%). Faces of nearly the same energy can have very different barriers, and the search can miss a lower one. Between HfO₂, Hf₀.₅Zr₀.₅O₂ and ZrO₂ on one electrode, beyond the usual shift between those films, 30% of the barriers differed by over 0.25 eV (14% of their mean), and the worst by 2.5 eV, which can reverse the change on switching. So such a difference may come from the face that was found, and not from the film or electrode.", "numerical_checks": "The relaxation took 5 DFT points, and left a largest force of 0.019 eV/Å. A finer k-mesh moves PBEsol's barriers by up to 0.018 eV (2.6% of its gap), and the voltage across the film from 0.664 to 0.628 V (by 5%).", "doubts": ["Some of these results are doubtful; see the notes after them."], "the_film's_bulk": {"lattice": "stress-free", "atoms_in_its_cell": 4, "that_cell's_r²SCAN+rVV10_edges_A": [3.227, 3.227, 5.199], "angles_deg": [90.0, 90.0, 120.0], "gaps_eV": {"r²SCAN+rVV10": 1.19, "PBEsol": 0.71, "LDA": 0.76, "RPBE": 0.91, "HSE06": 2.55}, "the_polar_phase's_r²SCAN+rVV10_polarisation_across_the_film_uC_per_cm2": 85.2, "its_PBEsol_optical_permittivity": 4.97}, "the_electrodes": {"crystal": "fcc Ni", "face": "Ni(111)", "r²SCAN+rVV10_bulk_a_b_c_A": [3.469, 3.469, 3.469], "principal_strains_to_fit_the_film_percent": [-0.5, -0.5], "atomic_planes": 5, "atoms_in_its_first_plane": {"Ni": 7}}, "on_switching": {"about": "The downward state is the upward one inverted. Each polarity has its own lowest interfaces, so these include any change in their bonding or registry, which a real electrode may not follow. The effective screening length is ε₀ times the barrier's change over the displacement field's, and is negative where that bonding outweighs the imperfect screening.", "either_electrode": {"electron_barrier_with_the_polarisation_pointing_away_less_towards_it_eV": {"r²SCAN+rVV10": -0.85, "PBEsol": -0.66, "LDA": -0.65, "RPBE": -0.72, "the_methods_agree_in_sign": "yes", "PBEsol_on_a_finer_k-mesh": -0.63}, "r²SCAN+rVV10_effective_screening_length_A": -0.042}}, "polarised_upwards": {"outcome": "It stays polar, with 103% of the bulk's polarisation across its middle.", "between_the_outermost_cation_planes_A": 18.31, "barriers_at_the_bottom_and_top_eV": {"HSE06's edges on r²SCAN+rVV10's line-up": {"for_electrons": [-0.08, 0.77], "for_holes": [2.63, 1.78]}, "r²SCAN+rVV10": {"for_electrons": [-0.52, 0.33], "for_holes": [1.71, 0.86]}, "PBEsol": {"for_electrons": [-0.62, 0.04], "for_holes": [1.33, 0.66]}, "LDA": {"for_electrons": [-0.59, 0.06], "for_holes": [1.34, 0.69]}, "RPBE": {"for_electrons": [-0.54, 0.18], "for_holes": [1.45, 0.73]}, "PBEsol_on_a_finer_k-mesh": {"for_electrons": [-0.6, 0.02], "for_holes": [1.31, 0.68]}}, "upward_field_in_the_film_MV_per_cm": {"r²SCAN+rVV10": 4.6, "PBEsol": 3.6, "LDA": 3.6, "RPBE": 3.9}, "r²SCAN+rVV10_in_the_middle": {"upward_polarisation_of_its_structure_at_no_field_uC_per_cm2": 87.4, "upward_displacement_field_uC_per_cm2": 89.4, "strain_across_the_film_percent": 0.2}, "r²SCAN+rVV10_cation_planes_from_the_bottom": {"height_A": [0.0, 2.61, 5.21, 7.82, 10.42, 13.02, 15.63, 18.31], "cations'_offset_above_their_layer's_anions_A": [0.64, 0.65, 0.64, 0.64, 0.64, 0.64, 0.64, 0.72], "that_offset_in_the_bulk_A": [0.63, 0.63, 0.63, 0.63, 0.63, 0.63, 0.63, 0.63], "states_at_the_Fermi_level_per_eV_and_cation": [0.015, 0.0027, 0.0011, 0.00044, 0.00024, 0.00084, 0.007, 0.034], "cations'_mean_Bader_charge_e": [1.25, 1.26, 1.27, 1.27, 1.27, 1.27, 1.26, 1.05]}, "r²SCAN+rVV10_interfaces": {"bottom": {"outermost_cations_to_the_electrode's_first_plane_A": 2.59, "that_plane's_buckling_A": 0.19, "outermost_non-metals'_heights_beyond_those_cations_A": {"O": [0.57, 0.58, 0.69, 0.71]}, "contacts_from_the_film_to_the_electrode": [{"pair": "O–Ni", "per_nm2": 11.1, "shortest_and_mean_A": [1.99, 2.04]}, {"pair": "Zn–Ni", "per_nm2": 13.9, "shortest_and_mean_A": [2.7, 2.8]}], "Bader_charge_of_the_electrode's_nearer_half_e_per_nm2": 3.22, "outermost_non-metals'_mean_Bader_charges_e": {"O": -1.22}, "mean_moment_in_the_electrode's_first_plane_muB": 0.83, "search": "Of 192 structures relaxed on PET-MAD, no other was distinct and low enough to try in DFT."}, "top": {"outermost_cations_to_the_electrode's_first_plane_A": 2.26, "that_plane's_buckling_A": 0.12, "outermost_non-metals'_heights_beyond_those_cations_A": {"O": [-0.74, -0.71, -0.71, -0.7]}, "contacts_from_the_film_to_the_electrode": [{"pair": "Zn–Ni", "per_nm2": 33.3, "shortest_and_mean_A": [2.45, 2.7]}], "Bader_charge_of_the_electrode's_nearer_half_e_per_nm2": -1.39, "outermost_non-metals'_mean_Bader_charges_e": {"O": -1.24}, "mean_moment_in_the_electrode's_first_plane_muB": 0.73, "search": "Of 192 structures relaxed on PET-MAD, no other was distinct and low enough to try in DFT."}}, "r²SCAN+rVV10_structure": {"formula": "Zn32O32Ni35", "cell_A": [[6.455, 0.0, 0.0], [-3.227, 5.59, 0.0], [-1.101, -2.594, 31.183]], "only_these_atoms_are_printed": "those from 0.7 Å inside the outermost cations' planes to 3.7 Å outside", "atoms_x_y_z_A": "Ni 1.50 3.11 -2.70; Ni -0.78 2.30 -2.67; Ni 3.37 1.50 -2.66; Ni -0.32 4.62 -2.56; Ni 1.96 5.56 -2.55; Ni 1.11 0.72 -2.51; Ni 3.76 3.89 -2.50; O 0.00 3.73 -0.71; O 4.82 0.84 -0.69; O 3.29 3.68 -0.58; O 1.55 0.94 -0.57; Zn -1.56 2.72 -0.02; Zn 1.62 2.81 -0.02; Zn -0.05 5.59 -0.01; Zn 3.21 5.54 0.04; Zn 4.79 0.94 18.28; Zn 1.59 0.85 18.30; Zn 0.05 3.71 18.30; Zn 3.22 3.70 18.36; Ni -0.05 5.57 20.50; Ni 1.78 3.97 20.54; Ni -2.35 4.79 20.54; Ni 3.64 2.37 20.55; Ni 1.32 1.60 20.61; Ni 5.50 0.78 20.62; Ni -0.53 3.16 20.62"}}, "notes_on_the_results": {"doubts": ["In this stack, in r²SCAN+rVV10 a band edge at a face is within 0.3 eV of the Fermi level or past it, so carriers may spill into the film and screen it more than they would with the true gap."]}, "run_times": ["r²SCAN+rVV10 relaxation of the film's bulk crystal in VASP (4 atoms): 208 s on 32 vCPUs (AMD EPYC).", "r²SCAN+rVV10, PBEsol, LDA, RPBE, TASK band edges of the film's bulk crystal in VASP (4 atoms): 60 s on 32 vCPUs (AMD EPYC).", "HSE06 band edges of the film's bulk crystal in VASP (4 atoms): 144 s on 32 vCPUs (AMD EPYC).", "r²SCAN+rVV10 Berry phases and PBEsol optical permittivity of the film's bulk crystal in VASP (4 atoms): 251 s on 32 vCPUs (AMD EPYC).", "r²SCAN+rVV10 relaxation of an electrode's bulk crystal in VASP (4 atoms): 412 s on 16 vCPUs (AMD EPYC).", "search for an interface's structure with the learned potential PET-MAD, 2 runs (67 atoms): 403 to 456 s each on 32 vCPUs (AMD EPYC).", "first relaxation of a capacitor with the learned potential PET-MAD (99 atoms): 21 s on 8 vCPUs (AMD EPYC).", "r²SCAN+rVV10 relaxation of a capacitor in VASP, with steps from PET-MAD (99 atoms): 7,046 s on 32 vCPUs (Intel Xeon).", "r²SCAN+rVV10 single point of a capacitor in VASP, with Bader charges by critic2 (99 atoms): 3,185 s on 32 vCPUs (AMD EPYC).", "PBEsol, LDA, RPBE single points of a capacitor in VASP (99 atoms): 3,884 s on 32 vCPUs (Intel Xeon).", "PBEsol single point of a capacitor in VASP (99 atoms): 3,882 s on 32 vCPUs (AMD EPYC).", "r²SCAN+rVV10 band edges and Berry phase of a crystal that repeats the film's middle in VASP (4 atoms): 40 s on 32 vCPUs (AMD EPYC)."]}